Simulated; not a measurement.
{"formula": "La3Rh2Ag2Si4", "space_group": "Immm", "property": "orbital make-up of the electronic states", "method": {"name": "r²SCAN, with Löwdin's projections of the states", "program": "our DFT code", "known_error": "In our tests on 61 crystals, our DFT code and VASP agreed within 0.05 eV on a centre and 1 point on a share nine times in ten, but another choice of orbitals often changes a share by 10 to 60% of itself, and typically moves a centre by 0.1 eV, or by 0.3 for an early metal's d and 0.7 for a metal's p."}, "notes": ["Our DFT code projects the states on free atoms' orbitals, made orthogonal by Löwdin's method, and our own script averages over energy, so counts and shares are approximate.", "A shell's centre is the mean energy of the middle 80% of its filled states, over all its element's atoms, and its marks are the means around their 10% and 90% points. Its count includes its share of the bonds, so a formally empty shell has one too.", "Energies are from the Fermi level, and states are counted down to −12 eV, or −17 for La 5d and Si 3p. A shell may have gaps between its marks, so its centre is a mean and needn't be a level. Weight in a distant band can pull a mark far out, and the centre too.", "Densities of states are of both spins, and are converged to about 5%, except beside narrow peaks and in dips. Those at the Fermi level are averaged over about 0.1 eV, so beside a steep edge they take in its tail.", "The rest of the states lies in shells that aren't named, such as most elements' outer s, or in no orbital, as between the atoms. Most metals' empty p shells aren't projected on, so their neighbours' counts and shares take in part of that weight.", "The d shell of La is wide enough to take in part of the neighbours' states, so its weight in the filled states and at the Fermi level can be too high.", "The f shell of La is empty in the free atom, so its count is mixed in from other states, and its weight in the filled states and at the Fermi level depends much on the projection."], "values": {"filled_shells": {"La 5d": {"electrons_per_atom": 2.2, "centre_eV": -2.41, "lower_mark_eV": -7.2, "upper_mark_eV": -0.2}, "La 4f": {"electrons_per_atom": 0.2, "centre_eV": -2.01, "lower_mark_eV": -5.7, "upper_mark_eV": -0.2}, "Rh 4d": {"electrons_per_atom": 8.3, "centre_eV": -3.3, "lower_mark_eV": -5.3, "upper_mark_eV": -1.7}, "Ag 4d": {"electrons_per_atom": 9.7, "centre_eV": -5.69, "lower_mark_eV": -6.3, "upper_mark_eV": -4.7}, "Si 3p": {"electrons_per_atom": 2.9, "centre_eV": -2.99, "lower_mark_eV": -5.9, "upper_mark_eV": -0.7}}, "states_at_the_fermi_level_per_eV_per_atom": 0.59, "mean_states_per_eV_per_atom_in_ranges_from_the_fermi_level": {"−1.5 to 0 eV": 0.49, "−0.3 to 0 eV": 0.55, "0 to 0.3 eV": 0.65, "0 to 1.5 eV": 0.52}, "shares_at_the_fermi_level_percent": {"La 5d": 48, "Si 3p": 20, "Rh 4d": 15, "La 4f": 4, "Ag 4d": 2, "the rest": 11}, "states_at_the_fermi_level_per_eV_per_atom_of_its_element": {"La 5d": 1.03, "La 4f": 0.086, "Rh 4d": 0.48, "Ag 4d": 0.071, "Si 3p": 0.33}}, "structure": {"cell": {"a": 4.192, "b": 4.277, "c": 25.303}, "sites": [["La", "2a", 0, 0, 0], ["La", "4j", 0.5, 0, 0.3492], ["Rh", "4i", 0, 0, 0.2496], ["Ag", "4j", 0.5, 0, 0.0994], ["Si", "4i", 0, 0, 0.4528], ["Si", "4j", 0.5, 0, 0.2021]], "relaxed_in": "r²SCAN", "starting_structure": "a calculated one from the Open Quantum Materials Database"}, "ground_state": {"method": "r²SCAN", "program": "our DFT code", "energy_above_hull_meV_per_atom": 22, "magnetic_order": "none"}, "notes_on_the_results": {"notes": ["Within 1.5 eV of the Fermi level the density of states, per eV and atom and averaged over about 0.1 eV, is highest (0.73) at +0.30 eV. Within 1.5 eV of the Fermi level it is lowest (0.29) at the upper end of that range."]}, "run_times": {"this_property": ["Our DFT code, r²SCAN single point with density of states (11 atoms, 9×9×9 k-mesh, 16×16×16 k-mesh for the density of states): 72 s on 16 vCPUs (AMD EPYC)."]}}